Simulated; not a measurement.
{"formula": "HfZrO4", "space_group": "P-1", "property": "point defect", "of": {"defect": "interstitial Hf"}, "method": {"name": "r²SCAN supercell at one k-point, searched from several starting structures in PBEsol, corrected for its size, and set against HSE06's band edges, with the energies of the states that are stable or nearly so from a larger supercell of 144 atoms", "program": "VASP 6.6.1, with our DFT code for the band edges and the permittivity, and pydefect 0.10.1 for the correction", "known_error": "This sort of defect wasn't checked systematically, but donors' levels deeper than 0.1 eV were 0.4 eV from measured ones on average, and anion vacancies' 0.6 eV; formation energies were 0.5 eV off for Schottky and Frenkel pairs, nearly all in halides, and a like calculation of neutral oxygen vacancies was 0.8 eV off; those tests had no larger supercell."}, "notes": ["Charges from +4 to 0 were calculated, in a supercell of 72 atoms whose images lie 9.5 Å apart. There, at one mean-value k-point, away from Γ, VASP relaxed 44 defect structures with PBEsol, and then, with r²SCAN, the best at each charge that the defect held. A relaxation stops, often at its first step in the second functional, once it is predicted to gain under 4 meV more in the first or 8 meV in the second, and that gain is counted. One that runs out of steps may have up to 50 meV left. The size correction (after Kumagai and Oba) uses a static permittivity of 16 to 21 by axis.", "The remaining notes are on the crystal's structure and ground state.", "The gap in r²SCAN is typically 20 to 30% too narrow, by our tests."], "caution": "Some of these results are doubtful; see the notes after them.", "values": {"host_band_gap_eV": 5.38, "stable_charges": [4, 3, 2, 1, 0], "further_charges_may_be_stable": true, "transition_levels": [{"charges": "+4/+3", "above_valence_band_eV": 3.03, "below_conduction_band_eV": 2.35}, {"charges": "+3/+2", "above_valence_band_eV": 3.58, "below_conduction_band_eV": 1.8}, {"charges": "+2/+1", "above_valence_band_eV": 3.94, "below_conduction_band_eV": 1.44}, {"charges": "+1/0", "above_valence_band_eV": 4.49, "below_conduction_band_eV": 0.89}], "formation_energy_with_fermi_level_at_valence_band_top_eV": {"+4": -10.25, "+3": -7.22, "+2": -3.65, "+1": 0.29, "0": 4.78}, "formation_energy_with_fermi_level_in_mid_gap_eV": 0.51, "growth_for_these_energies": {"favours_the_defect": "most", "chemical_potentials_from_elements_at_0_K_eV": {"Hf": -0.57}, "in_equilibrium_with": ["solid HfO₂ from the Materials Project", "solid ZrO (structure by analogy)"]}, "opposite_growth": {"chemical_potentials_from_elements_at_0_K_eV": {"Hf": -9.21}, "in_equilibrium_with": ["O₂ gas at 1000 K and 1 bar", "solid ZrO₂ from the Materials Project"], "adds_to_formation_energy_eV": 8.63}, "unpaired_electrons": {"+4": 0, "+3": 1, "+2": 0, "+1": 1, "0": 0}, "capture_of_a_carrier": {"charge_before": 3, "captures": "hole", "zero_phonon_line_eV": 3.03, "relaxation_energy_eV": 0.83, "mean_phonon_energy_meV": null, "huang_rhys_factor": null, "classical_barrier_to_nonradiative_capture_eV": null, "emission_peak_if_radiative_eV": 2.19, "emission_width_at_300_K_eV": 0.59}}, "structure": {"cell": {"a": 5.134, "b": 5.204, "c": 5.313, "alpha": 89.89, "beta": 80.57, "gamma": 89.85}, "sites": [["Hf", "2i", 0.223, 0.4588, 0.2084], ["Zr", "2i", 0.2246, 0.0427, 0.7095], ["O", "2i", 0.0505, 0.7553, 0.9783], ["O", "2i", 0.052, 0.7404, 0.4781], ["O", "2i", 0.429, 0.1673, 0.3436], ["O", "2i", 0.4319, 0.3343, 0.8448]], "relaxed_in": "r²SCAN", "starting_structure": "an ordered model of a disordered alloy, made by putting other elements into a structure from the Materials Project or the Crystallography Open Database and relaxing it with the learned potential PET-OMat"}, "ground_state": {"method": "r²SCAN", "program": "our DFT code", "energy_above_hull_meV_per_atom": 0, "magnetic_order": "none"}, "notes_on_the_results": {"notes": ["Aligned by the mean electrostatic potential, HSE06's valence-band top lies 0.69 eV below r²SCAN's, and its conduction-band bottom 0.40 eV above r²SCAN's, whose gap is 4.29 eV with the supercell's settings. These values leave out spin–orbit coupling, which hardly changes the ground state's gap. Unless it is said below, a deep level stays put while those edges move, so its depth changes by that edge's shift.", "With r²SCAN, VASP also relaxed the states that are stable or nearly so in a larger supercell, of 144 atoms whose images lie 12.4 Å apart, and corrected them likewise. That changed their energies by −0.11 eV at +4, −0.05 eV at +3, +0.02 eV at +2, −0.03 eV at +1 and −0.03 eV at 0. The results include those changes, while the structures, the relaxation that follows a capture and any other state's energy are the first cell's. Counting from the valence-band top, the first cell alone gave (+4/+3) at 2.97 eV; (+3/+2) at 3.50 eV; (+2/+1) at 3.99 eV; (+1/0) at 4.49 eV. A still larger cell might move the formation energy by up to as much again, either way.", "At a charge of +4, it has 6 O at 1.96 to 2.34 Å. At a charge of +3, with one unpaired electron and 78% of the atoms' spin on one Zr and one Hf, it has 7 O at 2.00 to 2.33 Å, and one Zr atom has moved 2.1 Å away from it. At a charge of +2, it has 7 O at 2.03 to 2.30 Å, and one Zr atom has moved 2.2 Å away from it. At a charge of +1, with one unpaired electron and 72% of the atoms' spin on two Zr, it has 7 O at 2.03 to 2.32 Å, and one Zr atom has moved 2.2 Å away from it. At a charge of 0, it has 7 O at 2.03 to 2.34 Å, and one Zr atom has moved 2.3 Å away from it.", "From its element at 0 K, whatever else that would form, it costs 0.57 eV less.", "At a charge of +3 the defect can capture a hole from the valence-band top, which frees 3.03 eV. The atoms then rearrange, by 47.6 amu^½ Å in mass-weighted distance, and give 0.83 eV to phonons, so the emission peaks at 2.19 eV. Of that relaxation, 0.21 eV is the correction for the cell's size, mostly for the ions' polarisation beyond it. The motion and its forces are only those within the cell. An atom moves by 1.5 Å or more, so that distance is too long if a like site lies nearer. By the forces that set off that motion, the phonons' mean energy is 62 meV, and so the Huang–Rhys factor is 13. That makes the band 0.54 eV wide at half its height in the cold, and 0.59 eV at 300 K. The two states' parabolas cross 1.4 eV up, which is the classical barrier to capture without light. Any error in HSE06's gap passes into these energies. One pair of parabolas doesn't describe so long a move, so the phonons' energy, the Huang–Rhys factor and the barrier can't be trusted. The hole is taken from its band's edge, though by this method it first traps itself in this crystal, by 0.35 eV, which would lower the zero-phonon line by as much. In our tests in GaN, this method's emission peaks were 0.15 to 0.9 eV too low.", "Where Hf has a partly filled d or f shell, its levels are less sure, since r²SCAN misplaces such a shell. No run was made at a negative charge, since the search stops where PBEsol shows no level of the defect's own for more electrons, so such a state isn't ruled out.", "O₂ is taken as no richer than at 1000 K and 1 bar, and all else is at 0 K. With the Fermi level less than 2.56 eV above the valence-band top its energy is below zero, so it would form until it had pushed the Fermi level back.", "The size correction reaches 2.3 eV in the first supercell, so the energy at a charge of +4 is less sure. Each charge's spin was chosen in PBEsol, at a k-point that splits degenerate levels, so a higher one may be the true one. Only its likeliest places were calculated, so a lower one may have been missed. At a charge of +3, +2, +1 and 0 it has pushed one Zr so far that it may have taken that atom's site, and left that atom as the interstitial. The two may then cost less apart. Only the nearest neighbours are listed, so longer bonds may be left out. HSE06 often makes so wide a gap too narrow, by a few tenths of an eV or, in the widest, by over 2 eV, so levels may lie further from one edge or both than is given, and one just inside the true gap may be missed. The edges' error also passes into the formation energies of charged states, and of those with a shallow or localised carrier."]}, "run_times": {"this_property": ["Our DFT code, r²SCAN single point (12 atoms, 72 k-points): 6 s on 4 vCPUs (AMD EPYC).", "Our DFT code, HSE06 single point with band energies (12 atoms, 48 k-points, bands at 5 k-points): 41 s on 16 vCPUs (AMD EPYC).", "Our DFT code, r²SCAN single point with band energies (12 atoms, 160 k-points, bands at 4 k-points): 9 s on 4 vCPUs (AMD EPYC).", "Our DFT code, r²SCAN DFPT Γ-point phonons, permittivity and Born charges with their ground state (12 atoms, 72 k-points, further k-points of its own for the field's response): 25 s on 16 vCPUs (AMD EPYC).", "pydefect, finite-size charge corrections, 42 runs: 2 to 3 s each on 4 vCPUs, summing to 86 s.", "Its runs, timed or not, include those on the perfect crystal, and any on an element, but not those behind its hull of competing phases."]}}